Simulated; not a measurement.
{"formula": "Ti3SnO7", "space_group": "P2_1/m", "property": "dielectric response", "method": {"name": "r²SCAN perturbation theory, at 0 K", "program": "dft", "known_error": "In our tests against measurements, in r²SCAN, electronic permittivities over 5, in transition metals' compounds, were typically 16% too high (12 crystals)."}, "notes": ["The indices and the reflectance, at normal incidence, hold well below the gap and above the vibrations, and the polarisability is by Clausius and Mossotti's relation. A single permittivity is a mean over directions, and the single index and the reflectance follow from the mean electronic permittivity. The principal indices are listed lowest first, and the birefringence is their spread.", "Tensors have x along a and y in the plane of a and b, and a Born tensor is that of the atom at its site's listed position, with a row for each direction of the field. An element's sites are numbered in the structure's order.", "The listed frequencies are harmonic, at Γ and transverse, with each degenerate set given once, and a negative one is imaginary. Stability away from Γ wasn't calculated.", "The values leave out spin–orbit coupling.", "The remaining notes are on the crystal's structure and ground state.", "The gap in r²SCAN is typically 20 to 30% too narrow, by our tests."], "caution": "Some of these results are doubtful; see the notes after them.", "structure": {"cell": {"a": 6.561, "b": 3.779, "c": 10.748, "beta": 97.94}, "sites": [["Ti", "2e", 0.0485, 0.25, 0.3951], ["Ti", "2e", 0.1942, 0.25, 0.0649], ["Ti", "2e", 0.7497, 0.25, 0.156], ["Sn", "2e", 0.5007, 0.25, 0.6385], ["O", "2e", 0.0688, 0.25, 0.2169], ["O", "2e", 0.2397, 0.25, 0.8818], ["O", "2e", 0.3422, 0.25, 0.4505], ["O", "2e", 0.458, 0.25, 0.1235], ["O", "2e", 0.7484, 0.25, 0.3271], ["O", "2e", 0.8567, 0.25, 0.9806], ["O", "2e", 0.9684, 0.25, 0.5727]], "relaxed_in": "r²SCAN", "starting_structure": "a guess, made by putting other elements into another crystal's structure, and relaxing or resizing it with learned potentials"}, "values": {"static_permittivity": null, "electronic_permittivity": 6.27, "ionic_permittivity": null, "refractive_index": 2.5, "principal_refractive_indices": [2.439, 2.536, 2.537], "birefringence": 0.098, "reflectance_below_the_gap": 0.184, "electronic_polarisability_Å3_per_formula_unit": 20.1, "static_permittivity_tensor": null, "electronic_permittivity_tensor": [[6.43, 0, -0.02], [0, 6.43, 0], [-0.02, 0, 5.95]], "born_charges_e": [{"site": "Ti1", "mean": 6.44, "tensor": [[6.4, 0, 0.26], [0, 6.7, 0], [0.86, 0, 6.21]]}, {"site": "Ti2", "mean": 5.81, "tensor": [[6.4, 0, -0.38], [0, 5.24, 0], [-0.06, 0, 5.78]]}, {"site": "Ti3", "mean": 5.81, "tensor": [[5.83, 0, 0.42], [0, 6.2, 0], [0.18, 0, 5.4]]}, {"site": "Sn", "mean": 3.48, "tensor": [[3.09, 0, -0.36], [0, 4.05, 0], [-0.48, 0, 3.3]]}, {"site": "O1", "mean": -3.14, "tensor": [[-3.46, 0, 1.23], [0, -1.12, 0], [0.84, 0, -4.84]]}, {"site": "O2", "mean": -3.11, "tensor": [[-1.41, 0, 0.5], [0, -5.26, 0], [0.5, 0, -2.66]]}, {"site": "O3", "mean": -3.1, "tensor": [[-3.95, 0, -0.57], [0, -2.57, 0], [-0.77, 0, -2.79]]}, {"site": "O4", "mean": -2.89, "tensor": [[-5.66, 0, -1.41], [0, -1.22, 0], [-1.49, 0, -1.81]]}, {"site": "O5", "mean": -3.08, "tensor": [[-3.44, 0, -0.41], [0, -2.07, 0], [-0.18, 0, -3.73]]}, {"site": "O6", "mean": -2.96, "tensor": [[-2.11, 0, 0.05], [0, -4.34, 0], [0.1, 0, -2.42]]}, {"site": "O7", "mean": -3.25, "tensor": [[-1.68, 0, 0.68], [0, -5.62, 0], [0.49, 0, -2.44]]}], "infrared_active_frequencies_cm-1": [-79, 70, 97, 99, 142, 149, 176, 211, 235, 252, 263, 264, 289, 296, 301, 307, 341, 382, 385, 403, 415, 419, 459, 484, 495, 572, 604, 624, 673, 839], "permittivity_that_each_adds": null, "other_optical_frequencies_cm-1": [-62, 57, 124, 130, 146, 148, 180, 191, 195, 212, 212, 243, 254, 277, 289, 311, 313, 323, 337, 363, 392, 417, 438, 442, 448, 474, 512, 546, 597, 629, 631, 756, 832], "highest_polar_longitudinal_frequency_cm-1": 926}, "ground_state": {"method": "r²SCAN", "program": "dft", "energy_above_hull_meV_per_atom": 36, "magnetic_order": "none"}, "notes_on_the_results": {"notes": ["The static permittivity is too unsure to count as a result. A vibration at Γ is imaginary, at 79i cm⁻¹, so in r²SCAN the crystal would distort, unless zero-point motion or heat holds it. The ions' response holds only at a minimum. Moving the atoms along the vibration at 79i cm⁻¹ would lower the space group to P2_1. From the electrons and the real vibrations alone, the static permittivity would be 49.8 along b, and from 35.2 to 78.5 in the plane of a and c, with a mean of 54.5. That leaves out a polar vibration that came out imaginary or at zero, so a real crystal's value may be far higher for a field along that vibration's dipole.", "The lowest optical vibration's kinetic energy is 59% Sn and 34% O, and the highest one's 92% O.", "By site, the lowest vibration's kinetic energy is 59% Sn and 16% O5.", "The structure's symmetry forbids piezoelectricity."]}, "run_times": {"this_property": ["r²SCAN DFPT Γ-point phonons, permittivity and Born charges with their ground state (22 atoms, 60 k-points, further k-points of its own for the field's response): 73 s on 16 vCPUs (AMD EPYC)."]}}